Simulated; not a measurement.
{"formula": "Fr2RbSbBr6", "space_group": "Fm-3m", "property": "Mössbauer parameters", "of": {"nucleus": "121Sb"}, "method": {"name": "r²SCAN+rVV10", "program": "dft", "known_error": "In our tests its isomer shifts missed 16 measured ones by 0.5 mm/s on average, and its quadrupole couplings missed 83 measured ones of various elements, three of them Sb's, by 10% in the median."}, "notes": ["The parameters are for atoms at rest. Velocities are for the γ ray of 37.13 keV.", "The isomer shift is against InSb, from the density at the nucleus by a straight line that is fitted to the measured shifts of 16 sites. In our tests that line put InSb itself at +0.47 mm/s, and not at zero. How well it ranks similar crystals hasn't been tested.", "The values leave out spin–orbit coupling.", "The remaining notes are on the crystal's structure and ground state.", "Nearly all the compounds of Fr from which the hull is built are copies of like elements' compounds, so a missing competing phase is likelier than usual.", "The gap of a halide in r²SCAN+rVV10 is typically 25 to 35% too narrow, by our tests.", "With spin–orbit coupling a gap in r²SCAN+rVV10 is usually too narrow, so it needn't be nearer the real one than the gap without."], "values": {"sites": {"Sb": {"isomer_shift_mm_per_s": -10.06, "quadrupole_coupling_mm_per_s": 0}}}, "structure": {"cell": {"a": 11.899}, "sites": [["Fr", "8c", 0.25, 0.25, 0.25], ["Rb", "4a", 0, 0, 0], ["Sb", "4b", 0.5, 0.5, 0.5], ["Br", "24e", 0.2663, 0, 0]], "relaxed_in": "r²SCAN+rVV10", "starting_structure": "a guess, made by putting other elements into another crystal's structure, with its cell estimated from like compounds, by learned potentials and a fit to DFT's volumes"}, "ground_state": {"method": "r²SCAN+rVV10", "program": "dft", "energy_above_hull_meV_per_atom": 55, "magnetic_order": "none"}, "notes_on_the_results": {"notes": ["By Löwdin's projections, Sb's valence shell holds 1.97 s and 2.09 p electrons. These counts move charge from anions to cations, so they compare only between sites with like neighbours, and to about 0.03 electron. In a few test crystals an s electron was worth about −19 mm/s of shift, and a p electron +1."]}, "run_times": {"this_property": ["r²SCAN+rVV10 single point with electric field gradients (10 atoms, 5×5×5 k-mesh): 29 s on 4 vCPUs (Intel Xeon).", "r²SCAN+rVV10 single point (10 atoms, 5×5×5 k-mesh): 29 s on 4 vCPUs (Intel Xeon).", "Together these used 3.9 vCPU-minutes."]}}